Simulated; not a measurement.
{"material": "amorphous Al₇₄Ti₂₆ oxide", "family": "amorphous high-κ oxides", "design": {"base": "Al", "second": "Ti", "second_percent": 26, "third": null, "third_percent": 0, "fourth": null, "fourth_percent": 0, "nitrogen": 0}, "nominal_atomic_percent": {"Al": 28.14, "O": 61.98, "Ti": 9.89}, "method": "The learned potential PET-MAD-S 1.6 cooled 6 melts of about 100 atoms (starting temperature 3300 to 3800 K) at 72 to 84 K/ps, with its pressure corrected to DFT's, to 45% of their starting temperature, and then to 300 K in a few ps. r²SCAN+rVV10 then relaxed each glass's atoms and volume at 0 K. Springs kept the hot anions from pairing. So fast a quench leaves more disorder than a real glass has, and the composition may really crystallise or unmix. VASP then calculated the cells in r²SCAN+rVV10 at one k-point, without spin. A cell counts as relaxed if no force is over 0.15 eV/Å. A learned potential proposes how the ions follow a strain or a field, and directions in which it slides are pinned. That can leave one cell's modulus a fifth too high. The moduli are Voigt's averages, an upper bound. Neighbours are counted within 1.32 times the cation's usual distance to its three nearest anions, and their means are over the cations. The mean bond length averages each kind of bond's median. The formation energy is from the elements' crystals and molecules, whose runs had their own cutoff and k-meshes, with no correction. The electrons' responses are plain r²SCAN's. The spectrum is of independent electrons on a finer mesh, with the empty bands raised by HSE06's shift. Tauc's line is fitted where α is 30,000 to 200,000 per cm, and no gap is given where it ends well below the cells' lowest transitions. The index is at 633 nm, from ε∞ in a finite field, with that spectrum's dispersion.", "check_against_measurements": {"summary": "Against measurements on dense films and bulk glasses of oxides and oxynitrides, this method's mean error, and its root-mean-square error in a change, were: density 1% low and 5% (45 cases); Young's modulus 18% low and 21% (29 cases); index 1% high and 3% (34 cases); dielectric constant κ 3% low and 37% (76 cases); Tauc gap 13% low and 23% (31 cases, and 1 with no value). Over amorphous materials of all sorts, they were 1% high and 2% for 50 bond lengths, and 1% high and 13% for 53 coordination numbers. No formation energy or thermal conductivity was compared.", "properties": {"density": {"bar": "met", "least_change_taken_as_resolved": "12%"}, "Young's modulus": {"bar": "missed, with an error in a change of 21% (23% among films), against a bar of 11% and 64% for predicting no change", "least_change_taken_as_resolved": "26%"}, "refractive index": {"bar": "missed, with an error in a change of 4.1% among films, against a bar of 3.5% and 19% for predicting no change", "least_change_taken_as_resolved": "7%"}, "dielectric constant κ": {"bar": "missed, with an error in a change of 37% (45% among films), against a bar of 15% and 90% for predicting no change", "least_change_taken_as_resolved": "57%"}, "Tauc gap": {"bar": "missed, with an error in a change of 23%, against a bar of 9% and 39% for predicting no change", "least_change_taken_as_resolved": "26%"}, "mean bond length": {"bar": "missed, with an error in a change of 2.7% among films, against a bar of 2% and 22% for predicting no change", "least_change_taken_as_resolved": "4%"}, "mean coordination number": {"bar": "missed, with an error in a change of 13% (15% among films), against a bar of 10% and 69% for predicting no change", "least_change_taken_as_resolved": "17%"}}}, "density_g_per_cm3": {"mean": 3.372, "standard_error": 0.035, "cells": 6}, "youngs_modulus_gpa": {"mean": 149.83, "standard_error": 4.02, "cells": 6}, "refractive_index": {"mean": 1.884, "standard_error": 0.017, "cells": 4}, "static_dielectric_constant": {"mean": 12.344, "standard_error": 0.753, "cells": 4}, "tauc_gap_ev": {"mean": 4.291, "standard_error": 0.105, "cells": 4}, "mean_coordination": {"mean": 4.872, "standard_error": 0.04, "cells": 6}, "mean_bond_length_angstrom": {"mean": 1.853, "standard_error": 0.001, "cells": 6}, "formation_energy_ev_per_atom": {"mean": -3.232, "standard_error": 0.006, "cells": 6}, "reuss_lower_bound_on_youngs_modulus_gpa": 133.744, "neighbours": {"Al": {"O": {"number": 4.69, "median_distance_angstrom": 1.818}}, "O": {"Al": {"number": 2.13, "median_distance_angstrom": 1.818}, "Ti": {"number": 0.859, "median_distance_angstrom": 1.937}}, "Ti": {"O": {"number": 5.39, "median_distance_angstrom": 1.937}}}, "spectrum": {"note": "Near and below the gap it includes the defect states that so fast a quench leaves.", "photon_energy_ev": [3.3, 3.8, 4.3, 4.8, 5.3, 5.8, 6.3, 6.8, 7.3], "epsilon_2": [0.0, 0.004, 0.053, 0.343, 1.122, 2.008, 2.383, 2.437, 2.385]}, "notes_on_the_results": {"remarks": ["HSE06's highest filled and lowest empty levels at Γ, which may be a defect's, lie 3.48, 3.87, 4.22, 4.60 eV apart in the cells. It puts the six levels on each side of the gap 1.29 eV further apart, on average, than r²SCAN does.", "Tauc's line is fitted to the cells' mean r²SCAN spectrum of independent electrons, raised by that much, where α is 30,000 to 200,000 cm⁻¹. α first reaches 10,000 cm⁻¹ at 4.50 eV and 100,000 cm⁻¹ at 5.15 eV.", "The cells' own indices are 1.902, 1.921, 1.860, 1.852, and those cells' mean density is 3.392 g/cm³."]}, "run_times": ["melt and quench on the learned potential PET-MAD-S 1.6 (with VASP's single points, to correct its pressure), 6 runs (97 to 100 atoms): 4,474 to 7,188 s each on 4 vCPUs (AMD EPYC).", "r²SCAN+rVV10 relaxation in VASP, 6 runs (97 to 100 atoms): 449 to 2,304 s each on 16 vCPUs (AMD EPYC, Intel Xeon).", "r²SCAN response to a field in VASP, 4 runs (100 atoms): 576 to 1,204 s each on 16 vCPUs (Intel Xeon).", "r²SCAN+rVV10 force constants in VASP, 4 runs (100 atoms): 437 to 618 s each on 16 vCPUs (AMD EPYC, Intel Xeon).", "r²SCAN+rVV10 elastic constants in VASP, 6 runs (97 to 100 atoms): 636 to 1,525 s each on 16 vCPUs (AMD EPYC, Intel Xeon).", "HSE06 levels in VASP, 4 runs (100 atoms): 108 to 190 s each on 16 vCPUs (AMD EPYC).", "r²SCAN optical spectrum in VASP, 4 runs (100 atoms): 337 to 563 s each on 16 vCPUs (AMD EPYC)."]}